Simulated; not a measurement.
{"material": "amorphous Ti₀.₉Ta₀.₁O₁.₇₆N₀.₂ on 4H-SiC", "family": "amorphous insulators on GaN and silicon carbide", "design": {"channel": "4H-SiC", "host": "Ti", "guest": "Ta", "share": 0.1, "nitrogen": 0.1}, "what": "one cell of amorphous Ti₀.₉Ta₀.₁O₁.₇₆N₀.₂", "formula": "Ta4Ti32N8O62", "method": "Quenched from the melt with the learned potential PET-MAD, which also gave the vibrations, and relaxed with its cell in r²SCAN (our DFT code). The gap with vibrations is from one snapshot, so its difference from the gap at rest is noisy. A gap is at Γ. It passes over one filled level for every 20 anions, and up to as many empty ones that are spread over fewer than ten atoms. Our DFT code is version 0.2.0, and VASP is version 6.6.1, in our patched build r10. PET-MAD gives forces in two ways, as the gradient of its energy and by a quicker direct prediction, which needn't agree with it. This cell was quenched with the gradient, and the glasses in the method's own check against measurements with the direct forces. The optical permittivity is from r²SCAN in VASP.", "check_against_measurements": {"summary": "Barriers for holes were compared with 18 photoemission values from three groups, mostly of simple oxides on GaN. A change of insulator within one group's values was 0.63 eV off, against 1.03 eV for predicting no change, but among the metal oxides alone it was hardly better than predicting no change. Barriers for electrons failed the same check (1.6 eV off, no better than no change), and oxynitrides, the interface's own dipole and the other properties are unchecked.", "properties": {"barrier for holes": {"bar": "missed, with an error in a change of 0.63 eV, where 0.5 was allowed and predicting no change gives 1.03", "least_change_taken_as_resolved": "0.65 eV"}}, "failed": {"barrier for electrons": "an error in a change of 1.63 eV, against a bar of 0.50 and 1.60 for predicting no change"}}, "known_limit": "Against 12 measured cases on GaN and SiC, ten of this method's conduction edges were within about 0.8 eV, as often high as low. MgO's was about 3 eV too low, and that of an oxide of Al and Ti 1.5 eV too high. So a change in the barrier for electrons between insulators was no better than predicting none.", "caveats": ["By our own rule, a cell is partly crystallised if its cations' strongest Bragg peak is over half a perfect crystal's. Glassy ones have 0.15 to 0.4 of it, and some lie between.", "The hybrid's gaps of these glasses can miss those of real films by about 2 eV either way. Silica's is 9.9 eV against a measured 8.9 (Afanas'ev and Stesmans, 2000), and MgO's barriers on GaN are 2.3 eV for holes and 0.1 for electrons, against a measured 1.2 and 2.8 (Supardan and colleagues, 2019)."], "quench_ps": 13.8, "partly_crystallised": false, "density_g_cm3": 4.039, "optical_permittivity_zz": 5.106, "gap_ev": {"r2scan": 2.739, "hse06": 3.732, "dielectric_dependent_pbe0": 4.025, "dielectric_dependent_pbe0_with_vibrations": 3.9}, "cations": {"Ta": {"anions_around": 5.25, "median_bond_angstrom": 1.924}, "Ti": {"anions_around": 5.281, "median_bond_angstrom": 1.927}}, "largest_force_left_ev_angstrom": 0.041, "structure_from_learned_potential": {"lattice_angstrom": [[11.18, 0.0, 0.0], [0.0, 11.18, 0.0], [0.0, 0.0, 11.18]], "sites_fractional": [["O", 0.1172, 0.3124, 0.1836], ["Ti", 0.5514, 0.3842, 0.8166], ["O", 0.8133, 0.5753, 0.9987], ["O", 0.6712, 0.0586, 0.7862], ["Ti", 0.7221, 0.9116, 0.4723], ["Ti", 0.6554, 0.5953, 0.4099], ["Ti", 0.1421, 0.7802, 0.574], ["Ti", 0.6455, 0.2218, 0.0834], ["Ti", 0.9358, 0.1753, 0.7965], ["Ti", 0.9217, 0.7704, 0.198], ["O", 0.2314, 0.7178, 0.4598], ["O", 0.1399, 0.9825, 0.9114], ["O", 0.8889, 0.034, 0.8785], ["O", 0.0395, 0.8887, 0.7235], ["O", 0.8707, 0.9182, 0.2361], ["O", 0.2612, 0.9014, 0.6454], ["O", 0.4479, 0.0436, 0.6857], ["Ti", 0.4407, 0.4364, 0.6015], ["O", 0.4601, 0.7666, 0.6585], ["O", 0.9078, 0.5614, 0.7649], ["O", 0.3674, 0.0293, 0.452], ["N", 0.8394, 0.0428, 0.4546], ["O", 0.2272, 0.7839, 0.241], ["Ti", 0.5116, 0.098, 0.8277], ["O", 0.3438, 0.1306, 0.8635], ["N", 0.711, 0.2029, 0.2491], ["O", 0.5607, 0.2411, 0.913], ["O", 0.0025, 0.8072, 0.0562], ["O", 0.3283, 0.8504, 0.9041], ["N", 0.9608, 0.1817, 0.3092], ["O", 0.7278, 0.0864, 0.0474], ["O", 0.1375, 0.5425, 0.8951], ["Ti", 0.5654, 0.8384, 0.2813], ["Ti", 0.4558, 0.5683, 0.1681], ["Ti", 0.7655, 0.492, 0.1522], ["O", 0.4875, 0.2058, 0.1348], ["O", 0.8035, 0.3011, 0.4845], ["O", 0.3871, 0.6838, 0.081], ["O", 0.1849, 0.7121, 0.7419], ["Ti", 0.1066, 0.128, 0.2111], ["O", 0.5378, 0.3159, 0.6726], ["Ti", 0.0222, 0.3628, 0.3067], ["O", 0.2422, 0.1279, 0.0984], ["O", 0.5234, 0.2581, 0.4337], ["O", 0.3297, 0.5736, 0.3043], ["O", 0.5362, 0.9783, 0.9448], ["O", 0.7295, 0.3619, 0.0519], ["Ti", 0.8234, 0.068, 0.2853], ["Ta", 0.1182, 0.4378, 0.0248], ["O", 0.3055, 0.2378, 0.3059], ["Ti", 0.2109, 0.1536, 0.9354], ["Ti", 0.3947, 0.6436, 0.4347], ["Ti", 0.206, 0.8682, 0.793], ["O", 0.599, 0.941, 0.5604], ["O", 0.9675, 0.3986, 0.9866], ["Ti", 0.1604, 0.6357, 0.2864], ["Ti", 0.1803, 0.4094, 0.524], ["O", 0.4219, 0.9109, 0.1894], ["Ti", 0.9969, 0.9509, 0.9835], ["O", 0.7905, 0.6727, 0.1843], ["N", 0.5557, 0.7266, 0.9084], ["Ti", 0.6982, 0.699, 0.0168], ["Ti", 0.8193, 0.4553, 0.8747], ["O", 0.0201, 0.6677, 0.6002], ["N", 0.6672, 0.461, 0.3014], ["O", 0.0645, 0.903, 0.4934], ["Ti", 0.4356, 0.9232, 0.5832], ["Ti", 0.3041, 0.9046, 0.3057], ["O", 0.8992, 0.4392, 0.2405], ["O", 0.7974, 0.5775, 0.5012], ["Ta", 0.674, 0.307, 0.3737], ["O", 0.6824, 0.7667, 0.3986], ["O", 0.0126, 0.7036, 0.3116], ["Ti", 0.7189, 0.9848, 0.9206], ["Ti", 0.0766, 0.5764, 0.7468], ["O", 0.0093, 0.0641, 0.0958], ["Ta", 0.4537, 0.8259, 0.0114], ["Ti", 0.3743, 0.1924, 0.4418], ["Ti", 0.3425, 0.269, 0.1436], ["O", 0.0614, 0.2962, 0.4735], ["O", 0.839, 0.8341, 0.5794], ["O", 0.6039, 0.5649, 0.0922], ["O", 0.3085, 0.2988, 0.5529], ["Ti", 0.9249, 0.1926, 0.4821], ["O", 0.1193, 0.486, 0.3821], ["N", 0.6705, 0.4966, 0.8212], ["Ti", 0.9568, 0.9507, 0.5984], ["O", 0.7018, 0.6925, 0.6935], ["N", 0.5325, 0.5551, 0.5158], ["O", 0.5273, 0.6583, 0.3006], ["O", 0.607, 0.8096, 0.122], ["Ta", 0.548, 0.6532, 0.7512], ["O", 0.1769, 0.0149, 0.2961], ["O", 0.2412, 0.3193, 0.9884], ["O", 0.8402, 0.3003, 0.8048], ["O", 0.389, 0.4248, 0.1338], ["O", 0.3063, 0.5232, 0.5341], ["O", 0.4279, 0.8212, 0.4094], ["O", 0.1279, 0.5562, 0.1473], ["Ti", 0.8455, 0.6617, 0.6239], ["O", 0.1162, 0.4441, 0.667], ["O", 0.0807, 0.2106, 0.8455], ["O", 0.652, 0.9707, 0.3207], ["O", 0.7776, 0.8332, 0.9521], ["O", 0.9627, 0.1222, 0.6381], ["N", 0.4423, 0.5064, 0.7539]]}, "structure_after_r2scan": {"lattice_angstrom": [[11.328, -0.067, -0.178], [-0.067, 11.049, 0.387], [-0.178, 0.387, 11.053]], "sites_fractional": [["O", 0.1228, 0.303, 0.1779], ["Ti", 0.5416, 0.3922, 0.8448], ["O", 0.8087, 0.5831, 0.9976], ["O", 0.6683, 0.0835, 0.7833], ["Ti", 0.7156, 0.9093, 0.4746], ["Ti", 0.6521, 0.5883, 0.4223], ["Ti", 0.1445, 0.7816, 0.5609], ["Ti", 0.6496, 0.2233, 0.0914], ["Ti", 0.9374, 0.1886, 0.7944], ["Ti", 0.92, 0.7729, 0.1898], ["O", 0.2339, 0.7444, 0.4365], ["O", 0.1645, 0.9817, 0.9127], ["O", 0.8835, 0.0489, 0.8804], ["O", 0.0251, 0.8896, 0.7704], ["O", 0.8753, 0.9177, 0.2329], ["O", 0.2529, 0.9089, 0.6408], ["O", 0.4429, 0.0544, 0.673], ["Ti", 0.4259, 0.4349, 0.618], ["O", 0.4486, 0.7615, 0.6475], ["O", 0.9085, 0.5658, 0.7703], ["O", 0.3672, 0.0262, 0.4468], ["N", 0.834, 0.0392, 0.4509], ["O", 0.2238, 0.7833, 0.205], ["Ti", 0.5144, 0.1325, 0.7991], ["O", 0.3549, 0.1426, 0.864], ["N", 0.7128, 0.2098, 0.2584], ["O", 0.5688, 0.2418, 0.9317], ["O", 0.9946, 0.8097, 0.0437], ["O", 0.338, 0.8465, 0.8867], ["N", 0.9635, 0.1725, 0.2985], ["O", 0.7325, 0.0862, 0.0673], ["O", 0.1493, 0.5403, 0.8819], ["Ti", 0.5639, 0.8358, 0.2765], ["Ti", 0.4563, 0.567, 0.1705], ["Ti", 0.7643, 0.4951, 0.1641], ["O", 0.4937, 0.2126, 0.1472], ["O", 0.8169, 0.2935, 0.4896], ["O", 0.3917, 0.6838, 0.0759], ["O", 0.1787, 0.7132, 0.7266], ["Ti", 0.1037, 0.1153, 0.2009], ["O", 0.5119, 0.2978, 0.7101], ["Ti", 0.0304, 0.352, 0.2976], ["O", 0.2516, 0.1238, 0.1047], ["O", 0.5319, 0.2467, 0.4554], ["O", 0.3284, 0.5783, 0.3063], ["O", 0.5403, 0.9843, 0.9399], ["O", 0.7397, 0.3671, 0.0501], ["Ti", 0.821, 0.0657, 0.2771], ["Ta", 0.1269, 0.4339, 0.0178], ["O", 0.3172, 0.2426, 0.3149], ["Ti", 0.2222, 0.1514, 0.9345], ["Ti", 0.3947, 0.6451, 0.4362], ["Ti", 0.2066, 0.8659, 0.7902], ["O", 0.5945, 0.9447, 0.558], ["O", 0.9744, 0.4018, 0.9819], ["Ti", 0.1629, 0.6348, 0.2679], ["Ti", 0.1759, 0.4053, 0.5217], ["O", 0.4237, 0.9044, 0.1774], ["Ti", 0.0084, 0.9491, 0.9534], ["O", 0.7921, 0.6674, 0.1881], ["N", 0.5548, 0.7282, 0.9034], ["Ti", 0.6932, 0.7016, 0.013], ["Ti", 0.8122, 0.4481, 0.8951], ["O", 0.0132, 0.676, 0.5904], ["N", 0.6715, 0.4592, 0.316], ["O", 0.0545, 0.9155, 0.5188], ["Ti", 0.4332, 0.9283, 0.5789], ["Ti", 0.2976, 0.8888, 0.2927], ["O", 0.9026, 0.4322, 0.2393], ["O", 0.7915, 0.5653, 0.5184], ["Ta", 0.6786, 0.2982, 0.3887], ["O", 0.6819, 0.762, 0.407], ["O", 0.0204, 0.7022, 0.2998], ["Ti", 0.712, 0.0014, 0.9277], ["Ti", 0.0708, 0.5724, 0.7362], ["O", 0.0252, 0.0573, 0.0755], ["Ta", 0.4595, 0.8355, 0.0053], ["Ti", 0.3797, 0.1906, 0.4563], ["Ti", 0.3476, 0.2654, 0.1489], ["O", 0.0707, 0.2818, 0.4668], ["O", 0.8347, 0.8366, 0.5931], ["O", 0.6028, 0.559, 0.097], ["O", 0.309, 0.3008, 0.5579], ["Ti", 0.9294, 0.1802, 0.4755], ["O", 0.1236, 0.4809, 0.3732], ["N", 0.665, 0.4931, 0.823], ["Ti", 0.9507, 0.947, 0.6274], ["O", 0.6933, 0.6936, 0.6883], ["N", 0.5257, 0.5443, 0.5257], ["O", 0.5281, 0.6537, 0.3059], ["O", 0.6084, 0.8046, 0.1203], ["Ta", 0.5443, 0.6547, 0.7507], ["O", 0.1755, 0.998, 0.2965], ["O", 0.2482, 0.3186, 0.9852], ["O", 0.8415, 0.3116, 0.8058], ["O", 0.3802, 0.4288, 0.1351], ["O", 0.2987, 0.5308, 0.5427], ["O", 0.4342, 0.8204, 0.3994], ["O", 0.1307, 0.5526, 0.1353], ["Ti", 0.8393, 0.6587, 0.6323], ["O", 0.1007, 0.4397, 0.6561], ["O", 0.0839, 0.2113, 0.8462], ["O", 0.6537, 0.9678, 0.3131], ["O", 0.7644, 0.8463, 0.9483], ["O", 0.9575, 0.1191, 0.6426], ["N", 0.4335, 0.508, 0.7649]]}, "run_times": ["r²SCAN and HSE06 on the channel's crystal in our DFT code (8 atoms): 8 s on 16 vCPUs (Intel Xeon).", "melt and quench of the insulator on the channel with PET-MAD, 10 runs (277 atoms): 1,419 to 4,903 s each on 16 vCPUs (AMD EPYC).", "r²SCAN relaxation of the stack in our DFT code, 10 runs (373 atoms): 224 to 1,053 s each on 16 vCPUs (AMD EPYC, Intel Xeon).", "melt, quench and vibrations of the glass with PET-MAD, on its energy's gradient, 6 runs (106 atoms): 3,143 to 3,924 s each on 4 vCPUs (AMD EPYC).", "r²SCAN relaxation of the glass in our DFT code, 6 runs (106 atoms): 143 to 708 s each on 16 vCPUs (AMD EPYC, Intel Xeon).", "levels of the glass in our DFT code, once with HSE06 and twice with dielectric-dependent PBE0, 6 runs (106 atoms): 337 to 594 s each on 16 vCPUs (AMD EPYC)."]}